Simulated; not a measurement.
{"subject": "A step of wet etching: the Si–Si bond of SiH(SiH₃)(OH)–SiH₃, attacked in water by water, helped by NH₃, with 3 further water molecules", "context": "The cluster is a free molecule that stands for one site of silicon, with no lattice to hold it. The etchant is met in ammonia and the SC-1 clean. Clusters and etchants are crossed systematically, so this needn't be a workable etch, and one step's rate isn't a film's etch rate.", "cluster_smiles": "O[SiH:1]([SiH3])[SiH3:2]", "etchant_smiles": "[OH2:3].N", "numbered_atoms": "1 is the centre, 2 leaves it, and 3 or an atom like it attacks. Protons on N, O, S and halogens are free to move, so the names are of the starting forms.", "total_charge": 0, "method": {"search": "A learned potential (OrbMol-v2), with a correction for the solvent that we fitted to DFT, searched at random for the complexes, intermediates and saddles, with protons passing directly or by way of the other molecules. It kept only paths on which the named etchant breaks the named bond, though a water may bind the centre too, and which leave the cluster's other bonds whole. So an attack by another of the molecules, on another bond or on a capping group may be faster. Most of that search ran on a quicker network that we taught to copy the potential, which then refined the lowest. All structures are closed shells, so no path by way of radicals, or of the solid's own electrons and holes, was searched.", "structures_and_vibrations": "B3LYP-D4 in PySCF, in a C-PCM continuum of water with SMD's radii (but at least 2 Å for metals), then converged the lowest candidates, followed each saddle downhill to both its ends by relaxations in short steps, and gave the vibrations, by differences of its forces. Its basis is def2-SVP on H to F, and def2-TZVP on heavier atoms without the main groups' f functions, with diffuse functions on N, chalcogens and halogens. Every structure, vibration and energy here is from DFT or beyond. ", "energies": "Final energies are single points by PySCF, in the def2-TZVPD basis with density fitting, in SMD's continuum of water at 25 °C, with SMD18's radii for Br and I and at least 2 Å for each metal. Elements past Kr have def2's scalar-relativistic core potentials, and there is no other relativity, no spin–orbit coupling and no counterpoise correction. The second continuum is C-PCM, with 1.2 times the van der Waals radii (1.32 Å for H, and at least 2.4 Å for metals) and no surface tensions. The values in a vacuum are on the same structures. There most ions with two or more negative charges don't bind their last electrons, which only the basis holds in. CCSD(T) is a composite estimate of its basis limit in a vacuum, with ωB97M-V's solvation energy added: Hartree–Fock in quadruple zeta, MP2's correlation extrapolated from triple and quadruple zeta (both by PySCF), and Psi4's DLPNO-CCSD(T) less its local MP2 in triple zeta, with its normal cut-offs, but for a tight one on pairs and looser ones on triples. The bases are jun-cc-pV(n+d)Z for H, B to F and Al to Cl, cc-pwCVnZ for the d block, and aug-cc-pwCVnZ less its highest diffuse shell for the heavier p block, with core potentials from Cu on. The d block's outer cores and the heavier p block's d shells are correlated, and other cores are frozen. On 14 small reactions of ours, the local approximation was 0.014 eV (0.6% of their mean size) from canonical CCSD(T) on average, and at most 0.04 eV (3%), and bound every complex a little too weakly.", "charges_and_bond_orders": "Charges, Wiberg's bond orders (both in intrinsic atomic orbitals) and frontier levels are ωB97M-V's in SMD. Atoms are numbered by their lines in that point's own structure, and angles are in degrees.", "free_energies": "A free energy adds to each method's energy the zero-point and thermal terms of a rigid rotor and harmonic oscillator, with Grimme's free-rotor entropy for soft modes, at 1 mol/L. Each state is the lowest arrangement that was found for it, with no symmetry number or entropy of conformers, so values are for one bond. Changes of conformer and of hydrogen bonds, the moves of protons away from an intermediate's centre or within the reactants' and products' complexes, and a metal's uptake of water are all taken to be fast.", "barriers_and_rates": "The barrier is the largest rise in free energy along the path, from the separate reactants, their complex, or any intermediate that is reached before that rise's top. B3LYP-D4, with estimated thermal terms, judges which minima off the path are so reached. But where such a minimum seemed deep enough to raise the barrier, and its way in lay within about 30 kJ/mol of that top, ωB97M-V at 25 °C settles it for all methods. Every method's barrier is along the path that is lowest by ωB97M-V, which needn't be its own lowest. Rates are Eyring's, with no tunnelling or recrossing. The continuum is that of pure water at 25 °C at every temperature, which is a rough stand-in for a hot or concentrated bath, and its own entropy is counted in the energy. Bringing molecules together costs a gas's entropy here, so a barrier from the separate reactants probably grows too fast with temperature, by roughly 15 kJ/mol in 100 K, and these rates give no reliable activation energy."}, "known_errors": "These calculations missed their check against measurements, in every method. On 31 measured rates of molecules in water, ωB97M-V's barriers are 13 kJ/mol (17%) off on average, which is over a hundredfold in rate. It orders 49 of 53 clearly different pairs of molecules' rates rightly, but its differences are about as far off as the measured ones are large. Against 19 etch rates of Si, Ge and their compounds, each taken as one site's barrier, it's 27 kJ/mol (30%) off, and orders only 16 of 21 clear pairs rightly, so it doesn't predict selectivities. Its 22 activation energies are 30 kJ/mol (51%) too low on average. No molecule tested an oxidation, fluoride's attack on Si, or any bond of Si or Ge but Si–O, and nothing tested HfO₂, ZrO₂, a low-k film or any III–V compound but AlN. For Si–Si and Si–H bonds, ωB97M-V's barriers are 4 kJ/mol (5%) off on average against five etch rates of silicon, in baths with no oxidant. Water's own path also runs in such a bath, so a barrier above water's doesn't mean that this etchant slows the step. In our own tests, three new searches in place of the one, with an earlier and less thorough way of following them up, moved 102 barriers by 4 kJ/mol (6%) on average, 13 of them by over 10, and by at most 26. Converging and vibrating the structures again in a triple-zeta basis on every atom moved 21 smaller cases' barriers by 1.2 kJ/mol (1.4%) on average, and by at most 4. The forces leave out the grid's response. Adding it, on a finer grid, moved 34 structures' free energies by 0.3 kJ/mol on average (0.4% of a typical barrier), and by at most 3.", "separate_reactants": {"about": "The zero of every level is the cluster alone at 1 mol/L, and the etchant together with its waters at 1 mol/L, each in the continuum.", "cluster": {"centre": "Si2", "centre's_charge": 0.7, "centre's_neighbours": [{"atoms": "Si2–Si4", "group": "SiH₃, which leaves", "length_ang": 2.355, "bond_order": 0.96, "charge": 0.35}, {"atoms": "Si2–O1", "group": "OH", "length_ang": 1.676, "bond_order": 0.74, "charge": -0.91, "hydrogen_bonds_accepted": 0, "angle_from_the_leaving_atom": 112}, {"atoms": "Si2–Si3", "group": "SiH₃", "length_ang": 2.355, "bond_order": 0.96, "charge": 0.35, "angle_from_the_leaving_atom": 110}, {"atoms": "Si2–H6", "group": "H", "length_ang": 1.486, "bond_order": 0.93, "charge": -0.14, "angle_from_the_leaving_atom": 109}], "highest_filled_eV": -9.28, "lowest_empty_eV": 0.769}, "etchant_with_its_waters": {"molecules": "NH₃ + 4 H₂O", "highest_filled_eV": -10.638, "imaginary_modes_counted_as_real_per_cm": ["34i"]}}, "mechanism": "associative: the centre takes a new group, and the bond breaks afterwards", "lowest_path_found": [{"point": "the reactants' complex", "molecules": "Si₃H₇O⁻ + NH₄⁺ + 4 H₂O", "free_energy_at_25_C_kJ_per_mol": {"ωB97M-V": 20.1, "PBE0-D3(BJ)": 9.3, "r²SCAN-D4": 5.2, "LC-ωPBE-D3(BJ)": 17.0, "CCSD(T)": 22.7, "ωB97M-V in C-PCM": 20.7}, "energy_without_thermal_terms_by_ωB97M-V_kJ_per_mol": -43.6, "centre": "Si2", "centre's_charge": 0.72, "centre's_neighbours": [{"atoms": "Si2–Si4", "group": "SiH₃, which leaves", "length_ang": 2.361, "bond_order": 0.94, "charge": 0.31}, {"atoms": "Si2–O1", "group": "O", "length_ang": 1.621, "bond_order": 0.88, "charge": -1.02, "hydrogen_bonds_accepted": 3, "angle_from_the_leaving_atom": 112}, {"atoms": "Si2–Si3", "group": "SiH₃", "length_ang": 2.362, "bond_order": 0.94, "charge": 0.31, "angle_from_the_leaving_atom": 107}, {"atoms": "Si2–H11", "group": "H", "length_ang": 1.501, "bond_order": 0.88, "charge": -0.19, "angle_from_the_leaving_atom": 106}]}, {"point": "saddle 1", "what": "Between the two ends of its descents, Si2–O7 forms and H24 moves from O7 to N6.", "unstable_mode_per_cm": "905i", "that_mode_mostly_changes": ["O7–H24", "N6–H24"], "free_energy_at_25_C_kJ_per_mol": {"ωB97M-V": 46.4, "PBE0-D3(BJ)": 44.5, "r²SCAN-D4": 40.4, "LC-ωPBE-D3(BJ)": 43.0, "CCSD(T)": 57.8, "ωB97M-V in C-PCM": 49.7}, "energy_without_thermal_terms_by_ωB97M-V_kJ_per_mol": -5.3, "centre": "Si2", "centre's_charge": 0.67, "centre's_neighbours": [{"atoms": "Si2–Si4", "group": "SiH₃, which leaves", "length_ang": 2.343, "bond_order": 0.97, "charge": 0.37}, {"atoms": "Si2–O1", "group": "OH", "length_ang": 1.742, "bond_order": 0.6, "charge": -0.9, "hydrogen_bonds_accepted": 1, "angle_from_the_leaving_atom": 105}, {"atoms": "Si2–Si3", "group": "SiH₃", "length_ang": 2.347, "bond_order": 0.96, "charge": 0.34, "angle_from_the_leaving_atom": 114}, {"atoms": "Si2–O7", "group": "OH", "length_ang": 2.356, "bond_order": 0.2, "charge": -0.82, "hydrogen_bonds_accepted": 2, "angle_from_the_leaving_atom": 80}, {"atoms": "Si2–H11", "group": "H", "length_ang": 1.477, "bond_order": 0.92, "charge": -0.14, "angle_from_the_leaving_atom": 117}], "other_changing_bonds": [{"atoms": "N6–H24", "length_ang": 1.258, "bond_order": 0.47}, {"atoms": "O7–H24", "length_ang": 1.249, "bond_order": 0.4}]}, {"point": "intermediate 1", "what": "an adduct", "molecules": "Si₃H₉O₂⁻ + NH₄⁺ + 3 H₂O", "free_energy_at_25_C_kJ_per_mol": {"ωB97M-V": 40.8, "PBE0-D3(BJ)": 40.5, "r²SCAN-D4": 37.8, "LC-ωPBE-D3(BJ)": 38.5, "CCSD(T)": 51.8, "ωB97M-V in C-PCM": 44.2}, "energy_without_thermal_terms_by_ωB97M-V_kJ_per_mol": -22.7, "centre": "Si2", "centre's_charge": 0.72, "centre's_neighbours": [{"atoms": "Si2–Si4", "group": "SiH₃, which leaves", "length_ang": 2.355, "bond_order": 0.94, "charge": 0.33}, {"atoms": "Si2–O1", "group": "OH", "length_ang": 1.829, "bond_order": 0.49, "charge": -0.92, "hydrogen_bonds_accepted": 1, "angle_from_the_leaving_atom": 96}, {"atoms": "Si2–Si3", "group": "SiH₃", "length_ang": 2.361, "bond_order": 0.94, "charge": 0.3, "angle_from_the_leaving_atom": 117}, {"atoms": "Si2–O8", "group": "OH", "length_ang": 1.922, "bond_order": 0.42, "charge": -0.87, "hydrogen_bonds_accepted": 2, "angle_from_the_leaving_atom": 90}, {"atoms": "Si2–H11", "group": "H", "length_ang": 1.487, "bond_order": 0.89, "charge": -0.18, "angle_from_the_leaving_atom": 121}]}, {"point": "saddle 2", "what": "Between the two ends of its descents, Si2–Si4 breaks.", "unstable_mode_per_cm": "56i", "that_mode_mostly_changes": ["Si2–Si4"], "free_energy_at_25_C_kJ_per_mol": {"ωB97M-V": 51.8, "PBE0-D3(BJ)": 53.1, "r²SCAN-D4": 51.8, "LC-ωPBE-D3(BJ)": 66.2, "CCSD(T)": 64.7, "ωB97M-V in C-PCM": 52.4}, "energy_without_thermal_terms_by_ωB97M-V_kJ_per_mol": -16.3, "centre": "Si2", "centre's_charge": 1.11, "centre's_neighbours": [{"atoms": "Si2–Si4", "group": "SiH₃, which leaves", "length_ang": 3.119, "bond_order": 0.28, "charge": -0.2}, {"atoms": "Si2–O1", "group": "OH", "length_ang": 1.696, "bond_order": 0.66, "charge": -0.91, "hydrogen_bonds_accepted": 1, "angle_from_the_leaving_atom": 175}, {"atoms": "Si2–Si3", "group": "SiH₃", "length_ang": 2.332, "bond_order": 0.94, "charge": 0.3, "angle_from_the_leaving_atom": 76}, {"atoms": "Si2–O5", "group": "OH", "length_ang": 1.692, "bond_order": 0.67, "charge": -0.88, "hydrogen_bonds_accepted": 1, "angle_from_the_leaving_atom": 84}, {"atoms": "Si2–H11", "group": "H", "length_ang": 1.479, "bond_order": 0.87, "charge": -0.18, "angle_from_the_leaving_atom": 75}]}, {"point": "intermediate 2", "what": "an intermediate with the bond broken and a new group on the centre", "molecules": "Si₂H₆O₂ + SiH₃⁻ + NH₄⁺ + 3 H₂O", "free_energy_at_25_C_kJ_per_mol": {"ωB97M-V": 32.9, "PBE0-D3(BJ)": 34.5, "r²SCAN-D4": 29.2, "LC-ωPBE-D3(BJ)": 47.8, "CCSD(T)": 46.7, "ωB97M-V in C-PCM": 35.4}, "energy_without_thermal_terms_by_ωB97M-V_kJ_per_mol": -34.5, "centre": "Si2", "centre's_charge": 1.19, "centre's_neighbours": [{"atoms": "Si2–Si4", "group": "SiH₃, which leaves", "length_ang": 4.063, "bond_order": 0, "charge": -0.25}, {"atoms": "Si2–O1", "group": "OH", "length_ang": 1.66, "bond_order": 0.75, "charge": -0.9, "hydrogen_bonds_accepted": 1, "angle_from_the_leaving_atom": 98}, {"atoms": "Si2–Si3", "group": "SiH₃", "length_ang": 2.35, "bond_order": 0.95, "charge": 0.32, "angle_from_the_leaving_atom": 71}, {"atoms": "Si2–O8", "group": "OH", "length_ang": 1.657, "bond_order": 0.76, "charge": -0.9, "hydrogen_bonds_accepted": 1, "angle_from_the_leaving_atom": 49}, {"atoms": "Si2–H11", "group": "H", "length_ang": 1.485, "bond_order": 0.88, "charge": -0.18, "angle_from_the_leaving_atom": 149}]}, {"point": "saddle 3", "what": "Between the two ends of its descents, H26 moves from O8 to Si4.", "unstable_mode_per_cm": "1060i", "that_mode_mostly_changes": ["O8–H26", "Si4–H26"], "free_energy_at_25_C_kJ_per_mol": {"ωB97M-V": 38.4, "PBE0-D3(BJ)": 35.6, "r²SCAN-D4": 24.1, "LC-ωPBE-D3(BJ)": 48.7, "CCSD(T)": 52.4, "ωB97M-V in C-PCM": 41.3}, "energy_without_thermal_terms_by_ωB97M-V_kJ_per_mol": -20.8, "centre": "Si2", "centre's_charge": 1.19, "centre's_neighbours": [{"atoms": "Si2–Si4", "group": "SiH₃, which leaves", "length_ang": 3.985, "bond_order": 0, "charge": -0.04}, {"atoms": "Si2–O1", "group": "OH", "length_ang": 1.67, "bond_order": 0.72, "charge": -0.91, "hydrogen_bonds_accepted": 1, "angle_from_the_leaving_atom": 101}, {"atoms": "Si2–Si3", "group": "SiH₃", "length_ang": 2.355, "bond_order": 0.94, "charge": 0.3, "angle_from_the_leaving_atom": 73}, {"atoms": "Si2–O8", "group": "OH", "length_ang": 1.634, "bond_order": 0.83, "charge": -0.97, "hydrogen_bonds_accepted": 1, "angle_from_the_leaving_atom": 46}, {"atoms": "Si2–H11", "group": "H", "length_ang": 1.49, "bond_order": 0.87, "charge": -0.2, "angle_from_the_leaving_atom": 148}], "other_changing_bonds": [{"atoms": "Si4–H26", "length_ang": 1.876, "bond_order": 0.5}, {"atoms": "O8–H26", "length_ang": 1.206, "bond_order": 0.42}]}, {"point": "the products' complex", "molecules": "Si₂H₅O₂⁻ + SiH₄ + NH₄⁺ + 3 H₂O", "free_energy_at_25_C_kJ_per_mol": {"ωB97M-V": -71.9, "PBE0-D3(BJ)": -57.2, "r²SCAN-D4": -73.6, "LC-ωPBE-D3(BJ)": -62.4, "CCSD(T)": -61.2, "ωB97M-V in C-PCM": -66.1}, "energy_without_thermal_terms_by_ωB97M-V_kJ_per_mol": -133.6, "centre": "Si2", "centre's_charge": 1.22, "centre's_neighbours": [{"atoms": "Si2–Si4", "group": "SiH₄, which leaves", "length_ang": 4.057, "bond_order": 0, "charge": 0.58}, {"atoms": "Si2–O1", "group": "OH", "length_ang": 1.674, "bond_order": 0.72, "charge": -0.94, "hydrogen_bonds_accepted": 0}, {"atoms": "Si2–Si3", "group": "SiH₃", "length_ang": 2.372, "bond_order": 0.88, "charge": 0.24}, {"atoms": "Si2–O8", "group": "O", "length_ang": 1.604, "bond_order": 0.93, "charge": -1.07, "hydrogen_bonds_accepted": 2}, {"atoms": "Si2–H11", "group": "H", "length_ang": 1.495, "bond_order": 0.85, "charge": -0.22}]}], "barrier": {"at_25_C_kJ_per_mol": {"ωB97M-V": 51.8, "PBE0-D3(BJ)": 53.1, "r²SCAN-D4": 51.8, "LC-ωPBE-D3(BJ)": 66.2, "CCSD(T)": 64.7, "ωB97M-V in C-PCM": 52.4}, "range_over_the_methods_kJ_per_mol": 14.4, "that_range_as_percent_of_ωB97M-V's_barrier": 28, "by_ωB97M-V_it_runs": "from the separate reactants to saddle 2", "its_parts_by_ωB97M-V_kJ_per_mol": {"energy_in_a_vacuum": 45.3, "the_continuum": -61.6, "zero_point_energy": 12.1, "thermal_enthalpy": -2.8, "minus_T_times_entropy": 58.8}, "the_same_rise_by_the_structures'_B3LYP-D4_kJ_per_mol": 66.0}, "rates": [{"celsius": 25, "barrier_by_ωB97M-V_kJ_per_mol": 51.8, "log10_of_the_rate_per_second_with_1_mol_per_L_of_etchant": {"ωB97M-V": 3.7, "PBE0-D3(BJ)": 3.5, "r²SCAN-D4": 3.7, "LC-ωPBE-D3(BJ)": 1.2, "CCSD(T)": 1.5, "ωB97M-V in C-PCM": 3.6}, "log10_of_the_dilute_rate_constant_from_the_separate_reactants_by_ωB97M-V_L_per_mol_s": 3.7}, {"celsius": 80, "barrier_by_ωB97M-V_kJ_per_mol": 62.8, "log10_of_the_rate_per_second_with_1_mol_per_L_of_etchant": {"ωB97M-V": 3.6, "PBE0-D3(BJ)": 3.4, "r²SCAN-D4": 3.6, "LC-ωPBE-D3(BJ)": 1.5, "CCSD(T)": 1.7, "ωB97M-V in C-PCM": 3.5}}], "net_reaction": {"about": "That bond's reaction with the neutral reagent, between separate molecules in the continuum with no explicit water, each at 1 mol/L but for water, which is pure. Against eight measured equilibria, ωB97M-V's net reactions are 28 kJ/mol (109%) too favourable for the four in which HF replaces a borate's OH, and 6 (47%) off on average for the rest.", "smiles": "O + O[SiH]([SiH3])[SiH3] >> O[SiH](O)[SiH3] + [SiH4]", "free_energy_at_25_C_kJ_per_mol": {"ωB97M-V": -110.0, "PBE0-D3(BJ)": -87.0, "r²SCAN-D4": -100.7, "LC-ωPBE-D3(BJ)": -95.6, "CCSD(T)": -104.3, "ωB97M-V in C-PCM": -114.3}, "energy_without_thermal_terms_by_ωB97M-V_kJ_per_mol": -95.2}, "starts_in_the_search": 10242, "series": ["Si(SiH₃)–SiH₃, with H or OH on the centre, in which what changes is the number of OH groups on the centre", "SiH(SiH₃)(OH)–SiH₃ with each etchant"], "structures_ang": {"the separate cluster": ["O -0.884 -1.201 -1.616", "Si -0.354 0.138 -0.758", "Si -1.498 0.364 1.288", "Si 1.972 0.069 -0.392", "H -0.777 -2.074 -1.207", "H -0.682 1.289 -1.640", "H -1.045 1.600 1.982", "H -2.969 0.446 1.080", "H -1.213 -0.800 2.169", "H 2.719 -0.046 -1.674", "H 2.406 1.311 0.303", "H 2.326 -1.096 0.463"], "the reactants' complex": ["O 0.378 0.283 -0.175", "Si 1.074 1.746 -0.240", "Si 1.328 2.707 1.902", "Si -0.175 3.259 -1.553", "O -1.275 -3.081 -1.191", "N 1.379 -2.098 -0.769", "O -1.651 -3.093 1.565", "O -0.571 -0.648 2.095", "O -1.760 -0.361 -1.591", "H -0.228 -0.259 1.232", "H 2.448 1.698 -0.845", "H 0.009 2.889 2.572", "H 1.973 4.049 1.820", "H 2.166 1.864 2.802", "H -0.355 2.775 -2.952", "H -1.537 3.471 -0.984", "H 0.489 4.593 -1.625", "H -1.534 -2.154 -1.407", "H -1.457 -3.160 -0.225", "H 1.079 -1.092 -0.528", "H -0.945 -0.065 -1.083", "H 1.856 -2.531 0.028", "H -1.098 -3.743 2.023", "H -1.254 -2.211 1.793", "H -1.247 -0.026 2.403", "H 0.507 -2.629 -0.988", "H 2.007 -2.106 -1.578", "H -1.606 -0.076 -2.503"], "saddle 1": ["O 0.835 -0.035 2.489", "Si 0.066 0.515 1.026", "Si -1.810 -0.882 0.840", "Si -0.440 2.769 1.414", "O 1.304 -2.856 -0.852", "N -0.066 -0.817 -2.554", "O -0.676 1.145 -1.120", "O 1.431 -2.653 1.914", "O 0.992 2.912 -2.287", "H 0.318 0.047 3.305", "H 1.216 0.236 0.144", "H -1.667 -1.881 -0.254", "H -3.037 -0.087 0.555", "H -2.063 -1.645 2.098", "H -1.828 3.093 0.983", "H -0.333 3.125 2.859", "H 0.485 3.672 0.675", "H 2.220 -3.015 -1.125", "H 1.348 -2.765 0.131", "H 0.430 -1.514 -1.974", "H -0.880 -1.275 -2.972", "H 0.554 -0.530 -3.316", "H -1.606 1.387 -1.239", "H -0.412 0.172 -1.858", "H 1.236 -1.733 2.221", "H 0.746 -3.204 2.321", "H 1.279 3.525 -1.594", "H 0.359 2.294 -1.828"], "intermediate 1": ["O 1.745 1.285 1.088", "Si 0.102 0.924 0.371", "Si 0.813 0.966 -1.880", "Si -0.948 2.861 1.201", "O -3.304 -0.376 1.750", "N -1.153 -2.328 -0.878", "O 3.244 -0.843 0.492", "O -1.601 0.278 -0.241", "O 1.597 -2.821 -0.447", "H 2.157 2.106 0.779", "H 0.108 -0.332 1.168", "H 2.150 1.590 -2.104", "H -0.159 1.714 -2.734", "H 0.882 -0.409 -2.458", "H -0.008 3.979 1.511", "H -1.962 3.400 0.246", "H -1.687 2.571 2.466", "H -0.129 -2.491 -0.720", "H -3.272 0.356 2.384", "H -1.695 -2.941 -0.260", "H -1.394 -1.312 -0.677", "H -1.385 -2.555 -1.851", "H 2.736 -0.023 0.761", "H 3.710 -1.130 1.291", "H -2.683 -0.103 1.022", "H -2.055 0.823 -0.902", "H 2.175 -2.092 -0.103", "H 2.015 -3.098 -1.276"], "saddle 2": ["O -0.254 1.175 1.029", "Si 1.134 0.748 0.153", "Si 2.481 -0.528 1.566", "Si 3.723 0.242 -1.511", "O 0.391 -0.121 -1.094", "N -2.460 1.992 -0.472", "O -3.766 -0.441 -1.007", "O -1.538 -1.899 -0.365", "O -1.438 -0.986 2.224", "H -1.618 1.746 0.109", "H 1.614 2.091 -0.239", "H 3.850 0.044 1.676", "H 2.583 -1.926 1.071", "H 1.951 -0.619 2.966", "H 4.800 -0.836 -1.474", "H 3.764 0.526 -3.011", "H 4.576 1.416 -1.052", "H -0.815 -1.483 2.776", "H 1.059 -0.461 -1.714", "H -3.047 2.664 0.032", "H -3.008 1.119 -0.671", "H -2.155 2.414 -1.356", "H -4.472 -0.651 -0.376", "H -3.028 -1.060 -0.785", "H -1.359 -2.795 -0.688", "H -0.803 -1.327 -0.705", "H -1.489 -1.486 1.375", "H -0.676 0.440 1.542"], "intermediate 2": ["O 1.588 -0.014 -1.150", "Si 1.169 1.544 -0.758", "Si -0.079 2.335 -2.585", "Si -2.778 0.901 -0.037", "O 1.031 -0.288 2.479", "N -0.564 -2.374 1.429", "O 2.899 -1.355 0.771", "O 0.305 1.609 0.655", "O -0.582 -1.757 -1.309", "H 2.147 -0.516 -0.492", "H 2.401 2.330 -0.498", "H -0.790 3.594 -2.238", "H 0.829 2.622 -3.732", "H -1.076 1.329 -3.035", "H -2.898 -0.213 -1.082", "H -3.764 0.314 0.966", "H -3.730 1.879 -0.714", "H 1.078 0.014 3.398", "H 3.805 -1.052 0.934", "H -0.136 -3.289 1.609", "H -0.580 -2.186 0.394", "H -1.523 -2.378 1.792", "H -0.011 -1.628 1.909", "H 2.366 -1.009 1.525", "H 0.764 0.493 1.933", "H -0.701 1.415 0.525", "H -1.360 -1.170 -1.346", "H 0.190 -1.147 -1.344"], "saddle 3": ["O 1.624 -0.008 -1.154", "Si 1.151 1.539 -0.737", "Si -0.072 2.297 -2.602", "Si -2.707 0.936 0.056", "O 0.931 -0.277 2.434", "N -0.544 -2.423 1.376", "O 2.898 -1.327 0.837", "O 0.255 1.562 0.629", "O -0.525 -1.753 -1.351", "H 2.169 -0.501 -0.482", "H 2.376 2.356 -0.513", "H -0.731 3.601 -2.316", "H 0.823 2.492 -3.777", "H -1.128 1.327 -2.999", "H -2.894 -0.183 -0.954", "H -3.603 0.438 1.170", "H -3.589 1.997 -0.565", "H 0.936 0.059 3.342", "H 3.789 -1.000 1.035", "H -0.072 -3.316 1.553", "H -0.551 -2.223 0.343", "H -1.507 -2.482 1.721", "H -0.037 -1.652 1.871", "H 2.324 -0.977 1.560", "H 0.669 0.485 1.841", "H -0.916 1.340 0.443", "H -1.310 -1.179 -1.398", "H 0.240 -1.130 -1.364"], "the products' complex": ["O 2.485 0.491 -0.477", "Si 0.940 0.852 -1.013", "Si 0.227 -0.974 -2.347", "Si -2.816 2.124 -1.867", "O -1.661 -0.779 0.935", "N 0.959 1.018 2.612", "O 2.372 -1.285 1.649", "O -0.081 1.158 0.186", "O 0.142 -2.773 1.264", "H 2.539 -0.197 0.227", "H 1.181 2.030 -1.901", "H 0.556 -2.281 -1.708", "H -1.238 -0.987 -2.619", "H 0.909 -0.973 -3.676", "H -3.960 2.546 -2.717", "H -1.606 2.006 -2.715", "H -3.132 0.816 -1.247", "H -2.336 -0.911 0.253", "H 3.106 -1.838 1.955", "H 0.245 0.860 3.329", "H 0.503 1.157 1.637", "H 1.517 1.837 2.871", "H 1.575 0.186 2.540", "H 1.600 -1.898 1.515", "H -1.092 -0.010 0.605", "H -2.597 3.145 -0.814", "H -0.556 -2.081 1.107", "H 0.222 -3.239 0.418"]}, "run_times": ["search by a learned potential (OrbMol-v2) plus a model of solvation (28 atoms): 1,063 s on 32 vCPUs (AMD EPYC).", "convergence of saddles, with the descents to their ends, by B3LYP-D4 in C-PCM water, in PySCF, 4 runs (28 atoms): 552 to 1,100 s each on 8 vCPUs (AMD EPYC).", "relaxation of the lowest candidates by B3LYP-D4 in C-PCM water, in PySCF, 7 runs (28 atoms): 50 to 554 s each on 8 vCPUs (AMD EPYC, Intel Xeon).", "vibrations by B3LYP-D4 in C-PCM water, in PySCF, 9 runs (28 atoms): 738 to 966 s each on 16 vCPUs (AMD EPYC, Intel Xeon).", "def2-TZVPD single points in PySCF, in four functionals in SMD water, and in ωB97M-V also in C-PCM and a vacuum, 13 runs (3 to 28 atoms): 18 to 973 s each on 4 vCPUs (AMD EPYC).", "search by a learned potential (OrbMol-v2) plus a model of solvation, 2 runs (12 to 16 atoms): 17 to 433 s each on 16 vCPUs (AMD EPYC).", "relaxation of the lowest candidates by B3LYP-D4 in C-PCM water, in PySCF, 5 runs (3 to 16 atoms): 15 to 155 s each on 4 vCPUs (AMD EPYC).", "vibrations by B3LYP-D4 in C-PCM water, in PySCF, 5 runs (3 to 16 atoms): 7 to 267 s each on 4 vCPUs (AMD EPYC).", "search by a learned potential (OrbMol-v2) plus a model of solvation, 3 runs (3 to 10 atoms): 10 to 215 s each on 4 vCPUs (AMD EPYC)."]}